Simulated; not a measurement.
{"formula": "TaNbMoMn", "space_group": "F-43m", "property": "magnetic ground state among collinear orders", "method": {"name": "r²SCAN", "program": "dft", "known_error": "On metals of V to Ni other than oxides and halides in our tests, it told rightly whether a magnet has a net moment or is an antiferromagnet in 82 of 96, made strong magnets' net moments 14% too large on average, and gave moments to 13 of 22 that have no magnetic order. Its competing phases and elements may have used any of our builds. Put on one zero, their energies agreed within 0.13 meV per atom in nine of ten, but about one magnetic run in fifty ended in another state."}, "notes": ["The moments are spins alone, and a site's is that within a sphere whose radius is about 0.4 of its atom's shortest bond.", "The values with spin–orbit coupling rest on a further run, with no atom moved and the spins started along c. All the others leave it out.", "Moments that are too large can reverse the polarisation's sign, as they do in iron.", "In our tests r²SCAN made most magnetic metals' net moments too large, a few by over half. A weak moment can be several times too large, and even a large one may not be real."], "caution": "Some of these results are doubtful; see the notes after them.", "values": {"magnetic_order": "ferromagnetic", "kind_of_order_is_decided_in_this_method": true, "net_moment_μB_per_formula_unit": 0.64, "magnetisation_T": 0.12, "site_moments_μB": {"Ta": -0.27, "Nb": -0.32, "Mo": 0.17, "Mn": 1.34}, "spin_polarisation_at_fermi_level_percent": -55, "with_spin_orbit": {"sizes_of_spin_moments_μB": {"Ta": 0.27, "Nb": 0.32, "Mo": 0.17, "Mn": 1.36}, "net_spin_moment_μB_per_formula_unit": 0.65}, "without_it_on_the_same_k_points": {"sizes_of_spin_moments_μB": {"Ta": 0.27, "Nb": 0.33, "Mo": 0.17, "Mn": 1.36}, "net_spin_moment_μB_per_formula_unit": 0.64}, "list_of_orders": [{"order": "parallel spins", "energy_meV_per_magnetic_atom": 0}, {"order": "spins opposed in 1/4 of the Mn–Mn pairs at 4.45 Å and half at 6.29 Å", "energy_meV_per_magnetic_atom": 47}, {"order": "spins opposed in 2/3 of the Mn–Mn pairs at 4.45 Å and none at 6.29 Å", "energy_meV_per_magnetic_atom": 51}, {"order": "spins opposed in 2/3 of the Mn–Mn pairs at 4.45 Å and 1/3 at 6.29 Å", "energy_meV_per_magnetic_atom": 62}]}, "structure": {"cell": {"a": 6.293}, "sites": [["Ta", "4a", 0, 0, 0], ["Nb", "4b", 0.5, 0.5, 0.5], ["Mo", "4c", 0.25, 0.25, 0.25], ["Mn", "4d", 0.75, 0.75, 0.75]], "relaxed_in": "r²SCAN", "starting_structure": "a calculated one from the Alexandria database"}, "ground_state": {"method": "r²SCAN", "program": "dft", "energy_above_hull_meV_per_atom": 73}, "notes_on_the_results": {"notes": ["By their coarse meshes of k-points, the list's energies can be several meV off.", "The polarisation is averaged over about 0.1 eV, and is negative since it favours the minority spin.", "The opposed moments on Ta and Nb are too small to count in the order's name, and over 0.5 μB they would make it ferrimagnetic.", "This is the lowest state found from ten collinear starts. The list's distances and energies, per Mn, are from rougher runs with fewer k-points, on the structure relaxed from parallel spins. With the two compared states relaxed and with the full k-points, the best other state of short period (spins opposed in 2/3 of the pairs at 4.45 Å and none at 6.29 Å) lies 58 meV per Mn higher. An order that turns over less often, as with two layers up and two down, or unevenly, as with one spin in four, lies closer to parallel spins, at +47 meV per Mn in the rougher runs, but isn't counted as the best other state. The list leaves out the state without moments, which lies at +70."]}}